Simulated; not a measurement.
{"formula": "SrMnF6", "space_group": "P-31c", "property": "relaxed structure and formation energy", "method": {"name": "r²SCAN+U (U = 1.7 eV on Mn)", "program": "dft", "known_error": "On oxides and halides with a U in our tests, it missed measured formation enthalpies by 0.03 eV per atom and volumes by 1% on average. Its competing phases and elements may have used any of our builds. Put on one zero, their energies agreed within 0.13 meV per atom in nine of ten, but about one magnetic run in fifty ended in another state."}, "notes": ["A learned potential took the relaxation's first steps, and DFT finished it. No distortion of lower symmetry was looked for, except any that an order of spins or orbitals brings, so the crystal may be unstable against one.", "The hull is built from a list of measured and predicted phases of these elements, in the same method. Most of those were relaxed by a learned potential and then loosely by DFT, which in a few left the potential's cell as it was.", "The energies of the metals with a U, and of O₂, F₂ and Cl₂, each have a shift that is fitted to measured formation enthalpies.", "In our tests on fluorides of Cr and Co, the method favoured the metal's higher valence by about 0.2 eV per metal atom, which bears on the energy above the hull.", "The formation energy is relative to fcc Sr (ferromagnetic in r²SCAN, unlike the real metal; the moments lower that metal by about 8 meV per Sr atom), Mn's fitted energy and F₂'s fitted energy.", "In our tests on five chlorides and bromides, the gap in r²SCAN with a U was up to 1.5 eV too narrow. We have tested no fluoride, whose gap may be several eV too narrow.", "r²SCAN+U can choose the wrong magnetic order, or give one to a crystal that really has none."], "caution": "Some of these results are doubtful; see the notes after them.", "values": {"formation_energy_eV_per_atom": -3.225, "energy_above_hull_meV_per_atom": 31, "band_gap_eV": 4.05, "gap_is_direct": true, "least_direct_gap_eV": 4.05, "density_g_per_cm3": 3.68, "volume_Å3_per_atom": 14.48, "magnetic_order": "antiferromagnetic", "kind_of_order_is_decided_in_this_method": false, "net_moment_μB_per_formula_unit": 0.0, "dimensions_of_bonding": 3, "is_polar": false, "nearest_neighbours_Å": {"Mn–F": 1.81, "Sr–F": 2.45}, "neighbours": {"Sr": "6 F at 2.45 Å [SrF₆ octahedron, angles 84 to 95°]", "Mn": "6 F at 1.81 Å [MnF₆ octahedron]", "F": "1 Mn at 1.81 Å and 1 Sr at 2.45 Å"}, "shortest_distances_of_other_pairs_Å": {"Sr–Mn": 3.89}, "lowest_mixture_of_other_formulas": [{"formula": "MnF4", "space_group": "I4_1/a", "share_of_atoms": 0.625, "formation_energy_eV_per_atom": -2.434, "structure_is_from": "the Materials Project"}, {"formula": "SrF2", "space_group": "Fm-3m", "share_of_atoms": 0.375, "formation_energy_eV_per_atom": -4.254, "structure_is_from": "the Materials Project"}], "energy_above_that_mixture_meV_per_atom": -109}, "measured": ["Measured on SrMnF6 (BaGeF6 type, R-3m): density 4.43 g/cm³ (powder, X-ray density)."], "structure": {"cell": {"a": 5.219, "c": 9.823}, "sites": [["Sr", "2c", "1/3", "2/3", 0.25], ["Mn", "2b", 0, 0, 0], ["F", "12i", 0.0308, 0.2961, 0.6072]], "relaxed_in": "r²SCAN+U (U = 1.7 eV on Mn)", "before_relaxation": {"source": "a calculated one from the Alexandria database", "space_group": "P-31c", "cell": {"a": 5.366, "c": 9.964}, "sites": [["Sr", "2c", "1/3", "2/3", 0.25], ["Mn", "2b", 0, 0, 0], ["F", "12i", 0.0164, 0.2875, 0.6074]]}}, "notes_on_the_results": {"notes": ["The lowest orders that were compared lie within 1 meV per magnetic atom of each other, so in this method the crystal would order only below about 10 K, if at all, unless other pairs of spins couple more strongly.", "Through its 6 F, Sr shares corners with 6 Mn. Through its 6 F, Mn shares corners with 6 Sr.", "The crystal lies 31 meV per atom above another structure of this formula, one built by analogy with a form of SrCrF₆, in space group R-3m. That structure has a formation energy of −3.256 eV per atom and 12.4 Å³ per atom, and is listed with 8 atoms in its primitive cell. On its own mesh of k-points, that structure's gap is 3.6 eV in r²SCAN+U (a full calculation may find another magnetic order, and a gap that differs by about 1 eV).", "The magnetic order is undecided, since the lowest states are too close to rank with confidence.", "The gap depends on the order: in r²SCAN+U and on the same k-points, another state, with a net moment of 3.0 μB per formula unit, has a gap that is 0.19 eV narrower.", "Occupations of the d shells' natural orbitals, out of 1 for each spin, with U = 1.7 eV on Mn: Mn, majority 0.99 × 3, 0.40 × 2 and minority 0.29 × 2, 0.13 × 3.", "The band gap is direct, at L. The conduction bands are as low at M, to within 0.01 eV."]}, "run_times": {"relaxation_and_ground_state": ["The learned potential PET-OMat, first guess at the structure, which DFT may not use (16 atoms): 9 s on 4 vCPUs (Intel Xeon).", "r²SCAN+U single point, 5 runs (16 atoms, spin-polarised): from 10 s (48 k-points, light settings) to 15 s (100 k-points, light settings) on 4 vCPUs (AMD EPYC), summing to 62 s.", "r²SCAN+U single point, 7 runs (spin-polarised): from 8 s (32 atoms, 24 k-points, light settings) to 30 s (64 atoms, 24 k-points, light settings) on 16 vCPUs (AMD EPYC), summing to 97 s.", "r²SCAN+U relaxation (16 atoms, 48 k-points, spin-polarised, 7 steps): 12 s on 16 vCPUs (AMD EPYC).", "r²SCAN+U single point (16 atoms, 48 k-points, light settings): 12 s on 4 vCPUs (AMD EPYC).", "r²SCAN+U single point with band energies, 2 runs (16 atoms, 196 k-points, spin-polarised): 18 s (bands at 74 k-points) and 22 s (bands at 42 k-points) on 16 vCPUs (AMD EPYC).", "Together these used 45 vCPU-minutes."]}}